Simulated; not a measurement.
{"step": "CH* → C* + H*", "face": "RuAl(110)", "about": "Part of a network of reactions for the thermal atomic layer deposition of RuAl on itself. The slab was cut from the crystal at rev-vdW-DF2's lattice (a = 2.993 Å), and is 6.3 Å thick, with its lowest 50% of atoms held and Al and Ru outermost. In rev-vdW-DF2 its surface energy is 42% above that of the lowest face that was tried, (100), at chemical potentials midway between those of the film's equilibria with its two neighbouring solids. In rev-vdW-DF2's tests of this slab with Cl, CO and an adatom, a finer k-mesh than the energies' moved an energy of adsorption by up to 0.007 eV (0.4%), a wider cell (where the site was the same) by 0.01 eV (0.6%), and more held layers by 0.05 eV (2.7%), where the percentages are of those energies' mean size. The clean slab has no moment in rev-vdW-DF2, but r²SCAN+rVV10 has a magnetic state that is 1 meV an atom lower, which isn't used.", "method": "Plane-wave PAW DFT in our DFT code. rev-vdW-DF2 made the structures and vibrations, from starts that learned potentials proposed, and r²SCAN+rVV10, optB88-vdW and RPBE are single points on those structures. optB88-vdW is close kin to rev-vdW-DF2, so their agreement shows little, and RPBE has no dispersion, so it binds large fragments too weakly. A star marks what is adsorbed. Each fragment is alone in its cell on a clean face, where a film that grows is crowded and rough. Energies are electronic, with no zero-point energy unless they say so. The slab is Al32Ru32, with its lowest 32 atoms held, in a cell of 1.01 nm² by 22.5 Å, with a dipole correction. Its k-mesh is 2×2 shifted for structures and 3×3 for energies, which are extrapolated from a Gaussian smearing of 0.2 eV. Each energy had a search for lower electronic states. rev-vdW-DF2's also tested for a magnet, and the other methods have spin only where it found one. Wavenumbers are with the slab held still, so by the reduced mass the stretch of a bond to one of its atoms is too low, by up to about half where that atom is much the lighter. Reactants and products are each at their lowest found, and apart, from runs that aren't among those timed here. Atoms count as bonded within 1.22 times the sum of their covalent radii plus 0.1 Å, and hollows of different stacking aren't told apart.", "search": "The learned potential PET-MAD began 18 scans and 40 guesses with the bonds half made, and refined the lowest, which it also tried at 24 other places. Another learned potential climbed from 32 copies of the lowest tops. DFT tried 1 of the lowest paths, and a lower one may exist. Moves between sites and conformers are taken to be faster than the step. One calculator jumped between all these structures, which is the likely cause of any warning on its trajectory's energy.", "known_errors": ["Against 15 barriers of small molecules on Ru, Rh, Ir and NiAl, derived from measurements (three are those of functionals that match molecular beams, one of them RPBE), the mean absolute error was 0.41 eV (46% of the mean size) in rev-vdW-DF2, 0.50 (55%) in r²SCAN+rVV10, 0.35 (39%) in optB88-vdW and 0.16 (18%) in RPBE. On average rev-vdW-DF2 put the 7 from the gas 0.56 eV (77%) too low, the 5 splittings on the surface 0.29 eV (31%) too low and the 3 recombinations 0.28 eV (22%) too high. In rev-vdW-DF2, 29 differences between them of over 0.2 eV (0.87 on average) were 58% off, and 86% had the right sign. So rev-vdW-DF2 missed our pass mark (0.2 eV and 25%, with differences under 50% off and 85% right in sign). RPBE met it. Trends between faces are barely tested. No measured case had a halogen, a precursor or a large ligand, or was on Mo or a silicide.", "A random 162 steps were searched again on PET-MAD alone, about three times as hard and from another seed. In rev-vdW-DF2 its top was over 0.1 eV lower (about 14% of a typical barrier) in 24, and that much higher in 11. Only 10 of the lower ones were converged saddles that lead to the products, and those were at most 0.5 eV lower.", "As a test of the program alone, VASP made r²SCAN+rVV10 single points on the same structures for 1099 steps of smaller fragments without spin. Its barriers differed from our DFT code's by a mean 0.004 eV (0.6% of their mean size), and by at most 0.03."], "outcome": "The top is a saddle that was converged on DFT's forces, with a negative curvature along its mode. DFT relaxations from its two sides gave the structures before and after it. Those could stop at 0.05 eV/Å, so either may be a shelf and no true minimum.", "top_above_the_reactants_eV": {"rev-vdW-DF2": 0.95, "r²SCAN+rVV10": 0.96, "optB88-vdW": 1.0, "RPBE": 1.01, "range": "0.06 eV, 6% of their mean size (0.05 eV without RPBE)"}, "reaction_energy_eV": {"rev-vdW-DF2": -0.02, "r²SCAN+rVV10": -0.11, "optB88-vdW": 0.02, "RPBE": 0.03, "range": "0.14 eV, of values near zero (0.13 eV without RPBE)", "signs": "too near zero to tell"}, "rates": {"about": "By transition-state theory, at kT/h over the highest in free energy of the top and the two sides, with no tunnelling, diffusion or count of equivalent paths. Where two fragments meet, a constant is per site, and is to be multiplied by both coverages. The adsorbate's atoms vibrate harmonically on a rigid slab, with imaginary modes and those under 50 cm⁻¹ raised to that, which understates the entropy of what is loosely bound.", "°C": [200, 300, 400], "forward": {"rev-vdW-DF2_zero_point_change_to_the_top_eV": -0.13, "rev-vdW-DF2_prefactor_over_the_top_at_300_°C_per_s": "1.2e+13", "log10_rate_constant_per_s": {"rev-vdW-DF2": [4.3, 5.9, 7.0], "r²SCAN+rVV10": [4.2, 5.8, 6.9], "optB88-vdW": [3.8, 5.5, 6.6], "RPBE": [3.7, 5.4, 6.6], "range": [0.6, 0.5, 0.4], "range_without_RPBE": [0.5, 0.4, 0.4]}}, "backward": {"rev-vdW-DF2_zero_point_change_to_the_top_eV": -0.04, "rev-vdW-DF2_prefactor_over_the_top_at_300_°C_per_s": "9.5e+12", "log10_rate_constant_per_s": {"rev-vdW-DF2": [2.9, 4.8, 6.0], "r²SCAN+rVV10": [1.9, 3.9, 5.3], "optB88-vdW": [2.9, 4.7, 6.0], "RPBE": [2.9, 4.7, 6.0], "range": [1.0, 0.9, 0.7], "range_without_RPBE": [1.0, 0.9, 0.7]}}}, "in_rev-vdW-DF2": {"apart": {"CH*": "C to 2 Al and 2 Ru", "C*": "C to 2 Al and 2 Ru", "H*": "H to 2 Ru"}, "along_the_path": {"before": {"eV_against_the_top_on_the_structures_mesh": -0.98, "parting_C1–H2_Å": 1.11, "bonded": "C to 2 Al and 2 Ru"}, "top": {"eV_against_the_top_on_the_structures_mesh": 0.0, "parting_C1–H2_Å": 1.61, "bonded": "C to 1 Al and 2 Ru; H to 1 Ru"}, "after": {"eV_against_the_top_on_the_structures_mesh": -0.94, "parting_C1–H2_Å": 3.1, "bonded": "C to 1 Al and 2 Ru; H to 2 Ru"}}, "at_the_top": {"bonds_to_the_slab_Å": {"C1–Ru(s)": [1.83, 1.9], "C1–Al(s)": [2.28], "H2–Ru(s)": [1.67]}, "bader_charge_e": -0.79, "bader_charges_e": {"C1": -0.77, "H2": -0.02}, "work_function_eV": {"clean": 4.91, "with_it": 4.99}, "d_band_centre_of_the_bonded_atoms_when_clean_eV": -0.83, "largest_move_of_a_slab_atom_Å": 0.09, "wavenumbers_cm-1": "887i 180 275 559 632 1747", "structure_Å": "C1 0.00 0.00 1.16; H2 -1.25 -0.86 1.70; Al(s) 1.60 -1.15 0.02; Ru(s) -1.08 -1.10 0.05; Ru(s) 0.62 1.32 0.05"}}, "run_times": ["a search for a fragment's poses with the learned potential PET-MAD (66 atoms): 50 s on 16 vCPUs (AMD EPYC).", "a search for a step's saddles with the learned potential PET-MAD (66 atoms): 770 s on 16 vCPUs (Intel Xeon).", "rev-vdW-DF2 search for a saddle and its ends in our DFT code, with the learned potential PET-MAD choosing the steps (66 atoms): 282 s on 16 vCPUs (AMD EPYC).", "rev-vdW-DF2 relaxation of a slab in our DFT code (64 atoms): 22 s on 16 vCPUs (AMD EPYC).", "rev-vdW-DF2 single point on a slab in our DFT code, with a search for lower electronic states, 3 runs (64 to 66 atoms): 40 to 566 s each on 16 vCPUs (AMD EPYC, Intel Xeon).", "r²SCAN+rVV10 single point on a slab in our DFT code, with a search for lower electronic states, 2 runs (64 to 66 atoms): 60 to 91 s each on 16 vCPUs (AMD EPYC).", "optB88-vdW single point on a slab in our DFT code, with a search for lower electronic states, 2 runs (64 to 66 atoms): 44 to 61 s each on 16 vCPUs (AMD EPYC, Intel Xeon).", "RPBE single point on a slab in our DFT code, with a search for lower electronic states, 2 runs (64 to 66 atoms): 19 to 22 s each on 16 vCPUs (AMD EPYC, Intel Xeon).", "searches for saddles and their ends with a learned potential, and not DFT (66 atoms): 21 s on one shared H100.", "rev-vdW-DF2 force constants of an adsorbate by finite differences in our DFT code (66 atoms): 140 s on 16 vCPUs (AMD EPYC)."]}